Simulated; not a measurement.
{"formula": "GaTi4N2S", "space_group": "P-6m2", "property": "orbital make-up of the electronic states", "method": {"name": "r²SCAN, with Löwdin's projections of the states", "program": "our DFT code", "known_error": "In our tests on 61 crystals, our DFT code and VASP agreed within 0.05 eV on a centre and 1 point on a share nine times in ten, but another choice of orbitals often changes a share by 10 to 60% of itself, and typically moves a centre by 0.1 eV, or by 0.3 for an early metal's d and 0.7 for a metal's p."}, "notes": ["Our DFT code projects the states on free atoms' orbitals, made orthogonal by Löwdin's method, and our own script averages over energy, so counts and shares are approximate.", "A shell's centre is the mean energy of the middle 80% of its filled states, over all its element's atoms, and its marks are the means around their 10% and 90% points. Its count includes its share of the bonds, so a formally empty shell has one too.", "What a shell has below the lowest energy that is counted, as in the 2s bands of N, O and F, is left out, so its count can be short.", "Energies are from the Fermi level, and states are counted down to −12 eV, or −17 for Ga 4s. A shell may have gaps between its marks, so its centre is a mean and needn't be a level. Weight in a distant band can pull a mark far out, and the centre too.", "Densities of states are of both spins, and are converged to about 5%, except beside narrow peaks and in dips. Those at the Fermi level are averaged over about 0.1 eV, so beside a steep edge they take in its tail.", "The rest of the states lies in shells that aren't named, such as most elements' outer s, or in no orbital, as between the atoms. Most metals' empty p shells aren't projected on, so their neighbours' counts and shares take in part of that weight."], "values": {"filled_shells": {"Ga 4s": {"electrons_per_atom": 1.2, "centre_eV": -6.34, "lower_mark_eV": -9.0, "upper_mark_eV": -3.4}, "Ga 4p": {"electrons_per_atom": 2.3, "centre_eV": -2.83, "lower_mark_eV": -7.2, "upper_mark_eV": -1.2}, "Ti 3d": {"electrons_per_atom": 2.7, "centre_eV": -2.97, "lower_mark_eV": -6.4, "upper_mark_eV": -0.4}, "N 2p": {"electrons_per_atom": 4.1, "centre_eV": -5.7, "lower_mark_eV": -7.0, "upper_mark_eV": -4.9}, "S 3p": {"electrons_per_atom": 4.6, "centre_eV": -5.67, "lower_mark_eV": -7.8, "upper_mark_eV": -3.2}}, "states_at_the_fermi_level_per_eV_per_atom": 0.52, "mean_states_per_eV_per_atom_in_ranges_from_the_fermi_level": {"−1.5 to 0 eV": 0.37, "−0.3 to 0 eV": 0.5, "0 to 0.3 eV": 0.49, "0 to 1.5 eV": 0.7}, "shares_at_the_fermi_level_percent": {"Ti 3d": 87, "Ga 4p": 5, "N 2p": 3, "S 3p": 1, "Ga 4s": 1, "the rest": 3}, "states_at_the_fermi_level_per_eV_per_atom_of_its_element": {"Ga 4s": 0.022, "Ga 4p": 0.21, "Ti 3d": 0.9, "N 2p": 0.055, "S 3p": 0.052}}, "structure": {"cell": {"a": 3.094, "c": 12.103}, "sites": [["Ga", "1a", 0, 0, 0], ["Ti", "2g", 0, 0, 0.3598], ["Ti", "2h", "1/3", "2/3", 0.1768], ["N", "2i", "2/3", "1/3", 0.2651], ["S", "1d", "1/3", "2/3", 0.5]], "relaxed_in": "r²SCAN", "starting_structure": "a calculated one from the Open Quantum Materials Database"}, "ground_state": {"method": "r²SCAN", "program": "our DFT code", "energy_above_hull_meV_per_atom": 48, "magnetic_order": "none"}, "notes_on_the_results": {"notes": ["Within 1.5 eV of the Fermi level the density of states, per eV and atom and averaged over about 0.1 eV, is highest (1.09) at the upper end of that range. Within 1.5 eV of the Fermi level it is lowest (0.21) at −0.55 eV."]}, "run_times": {"this_property": ["Our DFT code, r²SCAN single point with density of states (8 atoms, 507 k-points, 3,456-point k-mesh for the density of states): 46 s on 4 vCPUs (AMD EPYC)."]}}